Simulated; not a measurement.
{"formula": "SnON", "space_group": "C2/m", "property": "band gap", "method": {"name": "HSE06, without phonons or spin–orbit coupling, but for the values that name the coupling", "program": "dft", "known_error": "In our tests on 150 semiconductors to which it gave 1 to 4 eV, HSE06 missed the measured gap by 0.3 eV on average, and was up to about 1 eV too narrow in ionic ones."}, "notes": ["HSE06's band edges were sought on its k-mesh, at points where the ground state's bands lie at or near their edges, and where its own levels pointed to a narrower gap. So a place that symmetry doesn't fix is usually taken from those bands, and is only rough.", "The change that spin–orbit coupling makes to the gap is from HSE06 made self-consistent with it.", "Coordinates of k are in the reciprocal axes of the conventional cell."], "caution": "The crystal's structure or ground state is in some doubt; see the notes after the results.", "values": {"band_gap_eV": 2.99, "gap_type": "indirect", "valence_top_at": "near k = (0, 0.67, 0.5)", "conduction_bottom_at": "near k = (0.41, 0.41, −0.64)", "least_direct_gap_eV": 3.37, "least_direct_gap_at": "near k = (0.43, 0.43, −0.57)", "band_gap_with_spin_orbit_eV": 2.98, "least_direct_gap_with_spin_orbit_eV": 3.36}, "structure": {"cell": {"a": 5.148, "b": 4.528, "c": 9.76, "beta": 100.51}, "sites": [["Sn", "4i", 0.3683, 0, 0.1439], ["O", "4i", 0.2516, 0, 0.923], ["N", "4i", 0.0489, 0, 0.5548]], "relaxed_in": "r²SCAN+rVV10", "starting_structure": "a calculated one from the Alexandria database"}, "ground_state": {"method": "r²SCAN+rVV10", "program": "dft", "energy_above_hull_meV_per_atom": 148, "band_gap_eV": 2.44, "band_gap_with_spin_orbit_eV": 2.43, "magnetic_order": "none"}, "notes_on_the_results": {"notes": ["The remaining notes are on the crystal's structure and ground state.", "The crystal's relaxation moved far from the starting structure."]}, "run_times": {"this_property": ["HSE06 single point with band energies, 2 runs (6 atoms): 8 s (36 k-points, bands at 3 k-points) and 11 s (98 k-points, bands at 10 k-points) on 16 vCPUs (AMD EPYC).", "HSE06+SOC single point with band energies (6 atoms, 36 k-points, bands at 3 k-points): 26 s on 16 vCPUs (AMD EPYC).", "Together these used 12 vCPU-minutes."]}}